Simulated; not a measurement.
{"formula": "Ba2PdAuAl4", "space_group": "Amm2", "property": "Bader charges", "method": {"name": "r²SCAN, with Bader's analysis of the density", "program": "our DFT code", "known_error": "In our tests on over 100 crystals, our DFT code's and VASP's mean charges of an element differed by 0.01 e in the median, and by about 0.3 e at most, in perchlorates, where our DFT code's match a calculation with all the electrons."}, "notes": ["A Bader charge is not an oxidation state: in a salt it's usually smaller, and in an alloy it also counts how the atoms share the space.", "Our own script averages the atoms' charges, and gives any maximum of the density on a bond between two like atoms of a non-metal or metalloid to those atoms.", "Electrons between the atoms, as in an electride, count as an atom's unless the density has a maximum there.", "The values leave out spin–orbit coupling."], "structure": {"cell": {"a": 7.456, "b": 4.303, "c": 12.508}, "sites": [["Ba", "2a", 0, 0, 0], ["Ba", "2b", 0.5, 0, 0.0843], ["Pd", "2a", 0, 0, 0.2655], ["Au", "2b", 0.5, 0, 0.8138], ["Al", "4c", 0.1821, 0, 0.7286], ["Al", "4c", 0.3084, 0, 0.354]], "relaxed_in": "r²SCAN", "starting_structure": "a calculated one from the Open Quantum Materials Database"}, "values": {"mean_charges_e": {"Ba": 1.19, "Pd": -2.93, "Au": -3.09, "Al": 0.91}, "mean_basin_volumes_Å3": {"Ba": 29.5, "Pd": 34.0, "Au": 37.1, "Al": 17.6}}, "ground_state": {"method": "r²SCAN", "program": "our DFT code", "energy_above_hull_meV_per_atom": 11, "magnetic_order": "none"}, "run_times": {"this_property": ["Our DFT code, r²SCAN single point with Bader charges (8 atoms, 480 k-points): 39 s on 4 vCPUs (AMD EPYC)."]}}